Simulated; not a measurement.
{"material": "Ga0.75Sc0.25N with B on 12.5% of the cation sites, stress-free", "wanted": "its permittivity, stiffness and piezoelectric constants", "series": ["Wurtzites with 6 B on cation sites, in a cell of 48 formula units, stress-free: the host changes", "Ga0.75Sc0.25N with n B on cation sites, in a cell of 48 formula units, stress-free: the number n changes", "Ga0.75Sc0.25N with 6 X on cation sites, in a cell of 48 formula units, stress-free: the element X changes"], "method": "Plane-wave PAW DFT in our DFT code, at 0 K, in a neutral periodic cell of 48 formula units, Ga30Sc12B6N48, with a smooth cutoff centred at 570 eV (510 in HSE06). Structures were searched with the learned potential PET-MAD, and relaxed on the forces of r²SCAN+rVV10. The cations are in one fixed quasi-random arrangement. The cell's a and c are relaxed, and it keeps its hexagonal shape. Values in r²SCAN, PBEsol, LDA and HSE06 are each relaxed again in that functional, on its own lattice. Gaps are between the last filled and the first empty level on four k-points that include Γ, after a search for lower electronic states. Optical permittivities and Born charges are by perturbation theory, on k-points that our DFT code refines. The ions' harmonic response, the stiffness and the Berry phases are by finite differences on a shifted 2×2×2 k-mesh, and in HSE06 on those four points.", "definitions": "Permittivities are relative and at fixed strain, stiffnesses are at fixed field, and piezoelectric constants are the proper ones. All are those of one domain, with no part from moving walls, hopping defects or a change of phase. Axis 3 is c, from a cation to the anion that it bonds along c, and the tensors are averaged about it. d33f = e33/C33 and e31f = e31 − e33·C13/C33 are a clamped film's, kt² = e33²/(e33² + ε₀·ε33·C33), and the sound speed is the longitudinal one at open circuit. The effective polar frequency is that at which one vibration with all the Born charges' strength would give the ions' part of the permittivity. The shifts are means along axis 3, for a field or a strain along it, and linearity is tested only there. Coordinations are Hoppe's effective ones.", "known_errors": ["Mean errors of r²SCAN+rVV10 against measurements at room temperature, with marks that were set beforehand: undoped wurtzites' stiffness, 5% on 15 values (mark 10%); undoped wurtzites' piezoelectric constants, 17% on 6 values (mark 20%); undoped wurtzites' static permittivity, 8% on 5 values (mark 15%); d33 in wurtzite alloys other than AlScN, 57% on 4 values (mark 30%), which misses; their gain in d33, 37% on 6 changes with doping (mark 50%); wurtzites' optical permittivity, 12% on 11 values (mark 10%) and 37% on 5 changes with doping (mark 50%), which misses.", "For GaN alone, the sizes were off by these amounts: static permittivity +0 to +1% (2 values); stiffness −2 to +5% (5 values); optical permittivity +1% (1 value).", "Most alloys' measured values are films' or resonators', and laboratories differ by up to about half, so that error may not all be the method's. Strained films, GaN's piezoelectric constants and hosts other than AlN, GaN and ZnO weren't checked against measurements.", "Against denser k-meshes, in three alloys, the semilocal permittivities, stiffnesses and e33 moved by 0.2% at most, and the shears' e by under 2%.", "In 8 polar cells VASP, along our DFT code's patterns of shifts, differed on average by 12.6% in the ions' part of ε33, 1.2% in e33 and 0.3% in C33.", "In 12 nitride alloys, the standard deviation between two or three quasi-random arrangements was 0 to 8% in e33, 1 to 12% in d33f and 0 to 5% in ε33."], "phases": {"wurtzite": {"static_permittivity_33": {"r²SCAN+rVV10": 14.31, "r²SCAN": 14.33, "PBEsol": 15.2, "LDA": 14.91, "HSE06": 13.75}, "static_permittivity_11": {"r²SCAN+rVV10": 12.06, "r²SCAN": 11.96, "PBEsol": 13.26, "LDA": 13.32, "HSE06": 11.46}, "optical_permittivity_33": {"r²SCAN+rVV10": 5.93, "r²SCAN": 5.91, "PBEsol": 6.48, "LDA": 6.38, "HSE06": 5.51}, "optical_permittivity_11": {"r²SCAN+rVV10": 5.8, "r²SCAN": 5.78, "PBEsol": 6.33, "LDA": 6.25, "HSE06": 5.39}, "e33_C_per_m2": {"r²SCAN+rVV10": 2.12, "r²SCAN": 2.02, "PBEsol": 2.12, "LDA": 2.23, "HSE06": 2.06}, "e31_C_per_m2": {"r²SCAN+rVV10": -0.48, "r²SCAN": -0.44, "PBEsol": -0.45, "LDA": -0.48, "HSE06": -0.45}, "e15_C_per_m2": {"r²SCAN+rVV10": -0.19, "r²SCAN": -0.17, "PBEsol": -0.19, "LDA": -0.2, "HSE06": -0.18}, "d33_pm_per_V": {"r²SCAN+rVV10": 13.4, "r²SCAN": 12.5, "PBEsol": 14.2, "LDA": 14.5, "HSE06": 12.6}, "d31_pm_per_V": {"r²SCAN+rVV10": -5.0, "r²SCAN": -4.7, "PBEsol": -5.3, "LDA": -5.5, "HSE06": -4.7}, "d15_pm_per_V": {"r²SCAN+rVV10": -2.2, "r²SCAN": -1.9, "PBEsol": -2.3, "LDA": -2.4, "HSE06": -2.0}, "d33f_pm_per_V": {"r²SCAN+rVV10": 8.47, "r²SCAN": 8.08, "PBEsol": 8.95, "LDA": 8.97, "HSE06": 8.15}, "e31f_C_per_m2": {"r²SCAN+rVV10": -1.51, "r²SCAN": -1.39, "PBEsol": -1.49, "LDA": -1.6, "HSE06": -1.42}, "thickness_coupling_kt2_percent": {"r²SCAN+rVV10": 12.4, "r²SCAN": 11.4, "PBEsol": 12.3, "LDA": 13.1, "HSE06": 12.1}, "C33_GPa": {"r²SCAN+rVV10": 250, "r²SCAN": 250, "PBEsol": 236, "LDA": 248, "HSE06": 253}, "C11_GPa": {"r²SCAN+rVV10": 279, "r²SCAN": 277, "PBEsol": 263, "LDA": 277, "HSE06": 284}, "C12_GPa": {"r²SCAN+rVV10": 138, "r²SCAN": 133, "PBEsol": 130, "LDA": 141, "HSE06": 134}, "C13_GPa": {"r²SCAN+rVV10": 121, "r²SCAN": 118, "PBEsol": 116, "LDA": 125, "HSE06": 119}, "C44_GPa": {"r²SCAN+rVV10": 86, "r²SCAN": 86, "PBEsol": 80, "LDA": 83, "HSE06": 89}, "sound_speed_along_c_km_per_s": {"r²SCAN+rVV10": 7.45, "r²SCAN": 7.44, "PBEsol": 7.25, "LDA": 7.36, "HSE06": 7.5}, "gap_eV": {"r²SCAN+rVV10": 2.28, "r²SCAN": 2.27, "PBEsol": 1.85, "LDA": 2.01, "HSE06": 3.11}, "lattice_constants_A": {"r²SCAN+rVV10": [3.233, 5.014], "r²SCAN": [3.239, 5.03], "PBEsol": [3.232, 5.018], "LDA": [3.203, 4.971], "HSE06": [3.238, 5.023]}, "what_explains_them_in_r²SCAN+rVV10": {"c_over_a": 1.551, "mean_u": 0.3844, "least_and_most_buckling_of_a_column_A": [0.36, 0.83], "volume_per_cation_site_A3": 22.69, "density_g_per_cm3": 5.135, "by_element": {"Ga": {"coordination": 3.9, "bond_A": 1.949, "bader_charge_e": 1.64, "born_charge_11_33_e": [2.7, 2.79], "shift_against_N_pm_per_MV_per_cm": 0.28, "shift_against_N_pm_per_percent_of_strain": 0.93}, "B": {"coordination": 3.2, "bond_A": 1.549, "bader_charge_e": 2.24, "born_charge_11_33_e": [2.27, 2.69], "shift_against_N_pm_per_MV_per_cm": 0.21, "shift_against_N_pm_per_percent_of_strain": 0.44}, "Sc": {"coordination": 4.0, "bond_A": 2.082, "bader_charge_e": 1.9, "born_charge_11_33_e": [3.17, 3.43], "shift_against_N_pm_per_MV_per_cm": 0.57, "shift_against_N_pm_per_percent_of_strain": 2.83}, "N": {"coordination": 3.0, "bond_A": 1.837, "bader_charge_e": -1.78, "born_charge_11_33_e": [-2.76, -2.94]}}, "largest_shear_stress_that_the_held_shape_leaves_GPa": 3.2, "effective_polar_frequency_11_33_per_cm": [508, 468], "ions'_part_of_the_permittivity_33": {"linear": 8.38, "between fields of ±1 MV/cm": 8.38}, "with_the_ions_clamped": {"e33_C_per_m2": -0.81, "C33_GPa": 414}, "ions'_part_of_e33_C_per_m2": {"linear": 2.92, "between strains of ±0.5%": 2.92}}}}, "changes": {"from": "GaN with Sc on 25% of the cation sites, stress-free", "the wurtzite phase's static permittivity along c": {"r²SCAN+rVV10": 1.81, "r²SCAN": 1.76, "PBEsol": 1.99, "LDA": 2.09, "HSE06": 1.62, "methods_agree_on_the_sign": "yes"}, "the wurtzite phase's e33, in C/m²": {"r²SCAN+rVV10": 0.6, "r²SCAN": 0.59, "PBEsol": 0.64, "LDA": 0.65, "HSE06": 0.61, "methods_agree_on_the_sign": "yes"}, "the wurtzite phase's d33 with its plane clamped, in pm/V": {"r²SCAN+rVV10": 2.83, "r²SCAN": 2.78, "PBEsol": 3.17, "LDA": 3.1, "HSE06": 2.82, "methods_agree_on_the_sign": "yes"}, "the wurtzite phase's thickness coupling kt², in %": {"r²SCAN+rVV10": 5.2, "r²SCAN": 5.0, "PBEsol": 5.5, "LDA": 5.6, "HSE06": 5.4, "methods_agree_on_the_sign": "yes"}, "the wurtzite phase's C33, in GPa": {"r²SCAN+rVV10": -19, "r²SCAN": -20, "PBEsol": -20, "LDA": -21, "HSE06": -20, "methods_agree_on_the_sign": "yes"}}, "r²SCAN+rVV10_structure_of_the_wurtzite_phase": {"cell_A": [[9.698, 0.0, 0.0], [0.0, 11.199, 0.0], [0.0, 0.0, 10.028]], "fractional_positions": {"Ga": "0.9982 0.0009 0.0028; 0.1690 0.2518 0.9878; 0.0080 0.1693 0.2551; 0.1577 0.4002 0.2413; 0.0005 0.0037 0.5078; 0.9951 0.1839 0.7481; 0.9984 0.4852 0.9701; 0.1608 0.9199 0.2559; 0.0051 0.5046 0.4973; 0.1549 0.7558 0.5032; 0.0015 0.6629 0.7389; 0.1660 0.9273 0.7542; 0.3380 0.1720 0.2667; 0.5070 0.4106 0.2508; 0.5258 0.2498 0.5014; 0.3243 0.4928 0.9948; 0.4901 0.7408 0.0011; 0.5044 0.9137 0.2570; 0.5152 0.7413 0.5099; 0.5025 0.9061 0.7501; 0.8423 0.2473 0.9957; 0.6764 0.1586 0.2521; 0.6788 0.9895 0.5079; 0.8387 0.2606 0.5026; 0.6778 0.1611 0.7521; 0.8386 0.7335 0.0104; 0.8398 0.9141 0.2636; 0.6971 0.5054 0.5074; 0.6898 0.6566 0.7584; 0.8459 0.9077 0.7469", "B": "0.1112 0.2778 0.5146; 0.1684 0.4217 0.7326; 0.9921 0.7152 0.2808; 0.8055 0.3928 0.7687; 0.6195 0.5258 0.0183; 0.8351 0.7513 0.5060", "Sc": "0.1424 0.7447 0.0052; 0.3347 0.0081 0.9969; 0.5108 0.2615 0.9922; 0.3410 0.0002 0.4894; 0.3253 0.1863 0.7134; 0.5201 0.4252 0.7410; 0.3184 0.6609 0.2551; 0.3245 0.4714 0.4905; 0.3173 0.6518 0.7342; 0.6757 0.9873 0.9935; 0.8372 0.4205 0.2254; 0.6731 0.6701 0.2508", "N": "0.9973 0.0033 0.1987; 0.1746 0.2375 0.1822; 0.0156 0.1804 0.4540; 0.1421 0.3860 0.4335; 0.9986 0.0133 0.6971; 0.1348 0.2838 0.6620; 0.0048 0.1637 0.9380; 0.1681 0.4113 0.9005; 0.0138 0.4836 0.1599; 0.1285 0.7469 0.2209; 0.9787 0.6861 0.4305; 0.1565 0.9188 0.4460; 0.0629 0.5133 0.6770; 0.1562 0.7662 0.6955; 0.9820 0.6508 0.9260; 0.1605 0.9200 0.9475; 0.3356 0.9999 0.2135; 0.5090 0.2432 0.2002; 0.3514 0.1814 0.4609; 0.5305 0.4203 0.4482; 0.3396 0.9973 0.6980; 0.5226 0.2495 0.6974; 0.3352 0.1810 0.9242; 0.5170 0.4492 0.9490; 0.3312 0.4809 0.1992; 0.4927 0.7521 0.1957; 0.3300 0.6616 0.4655; 0.5182 0.9041 0.4497; 0.3209 0.4619 0.6941; 0.5149 0.7319 0.7027; 0.3221 0.6600 0.9515; 0.4985 0.9007 0.9415; 0.6733 0.9905 0.2011; 0.8392 0.2390 0.1888; 0.6877 0.1578 0.4470; 0.8459 0.4211 0.4331; 0.6747 0.9926 0.7022; 0.8271 0.2713 0.6969; 0.6800 0.1626 0.9423; 0.8389 0.3995 0.9088; 0.6503 0.5031 0.1601; 0.8639 0.7465 0.2049; 0.6992 0.6759 0.4569; 0.8395 0.8946 0.4569; 0.7220 0.4903 0.7004; 0.8415 0.7470 0.6659; 0.6637 0.6478 0.9607; 0.8497 0.8949 0.9401"}}, "run_times": ["one phase's search with PET-MAD, and its r²SCAN+rVV10 relaxations in our DFT code, 2 runs (96 atoms): 187 to 294 s each on 8 vCPUs (AMD EPYC).", "r²SCAN+rVV10 relaxations and responses to fields and strains, for 1 phase, in our DFT code (96 atoms): 117 s on one H200.", "the phases relaxed again in r²SCAN, in our DFT code, with steps from PET-MAD (96 atoms): 57 s on 8 vCPUs (AMD EPYC).", "r²SCAN relaxations and responses to fields and strains, for 1 phase, in our DFT code (96 atoms): 79 s on one H200.", "the phases relaxed again in PBEsol, in our DFT code, with steps from PET-MAD (96 atoms): 27 s on 8 vCPUs (AMD EPYC).", "PBEsol relaxations and responses to fields and strains, for 1 phase, in our DFT code (96 atoms): 71 s on one H200.", "the phases relaxed again in LDA, in our DFT code, with steps from PET-MAD (96 atoms): 50 s on 8 vCPUs (AMD EPYC).", "LDA relaxations and responses to fields and strains, for 1 phase, in our DFT code (96 atoms): 55 s on one H200.", "HSE06 relaxations and responses to fields and strains, for 1 phase, in our DFT code (96 atoms): 190 s on one H200."]}